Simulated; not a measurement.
{"property": "XPS core-level shifts at a defect", "host": "bixbyite Sc₂O₃", "formula": "Sc2O3", "space_group": "Ia-3", "defect": "Al on a site of Sc next to a vacancy of O", "symbol": "Al_Sc–v_O(+2)", "charge": 2, "series": ["Core-level shifts of Al in bixbyite Sc₂O₃", "Core-level shifts of the host's atoms around a guest on a site of Sc next to a vacancy of O in bixbyite Sc₂O₃"], "method": "Every value is calculated by DFT, and not measured, in the plane-wave PAW program VASP 6.6.1. The cell has 160 sites, on a lattice from r²SCAN in our DFT code, with one mean-value k-point, a cutoff of 410 eV and the PAW files Al_GW, O and Sc_sv. The start is the lowest state of this charge in an earlier search of many sites, shapes and spins, in r²SCAN and HSE06. Its relaxation is in the meta-GGA r²SCAN, as a closed shell. That state's bonds, charges and core levels are used to choose at most three atoms, within 5.5 Å of the defect. On that structure, r²SCAN, the screened hybrid HSE06 and the GGA PBEsol give each one's binding energy as the difference of two total energies (ΔSCF), without and with a whole core hole. Its electron leaves the cell, the valence electrons relax, and the atoms and the other core electrons are held. The hole has no spin, and there is no spin–orbit coupling. Such an energy holds a constant of the PAW file, so only its shift is given, from a reference in the same supercell. Our own code aligns each cell with the perfect one by its far atoms' core levels, and takes out the potential of a charged defect's images, as Kumagai and Oba's point charges (Phys. Rev. B 89, 195205) in the crystal's calculated static permittivity. Bader charges are from critic2, with the smooth valence density summed in the whole density's basins, so they can differ from all-electron ones. The warm-ups start from neutral atoms' density, which in a charged cell draws a harmless warning from VASP's mixer (BRMIX).", "definitions": "A positive shift is to a higher binding energy. It's that between two peaks of one sample, with one Fermi level, in the limit of few defects. A defect that moves the Fermi level also moves all the peaks together, which isn't counted. A charged defect's own potential is counted, with no screening by free carriers or by a nearby defect of the other sign. The initial-state part is from the Kohn–Sham core level in the ground state, and the screening part is the rest, which is negative where the electrons screen the hole better than at the reference. The final state is the one that an SCF with a closed shell reached, and there are no satellites, widths or intensities. Few atoms lie beside a dilute defect, so a shift doesn't show that its peak could be seen. A small v is a vacancy.", "lab_check": "This method missed its lab check, whose mark was a mean miss of 25%. On 36 shifts of a host's atom with one or two known bonds changed, r²SCAN's mean miss was 0.63 eV, or 56% of the measured shifts' mean size (59% in HSE06 and 52% in PBEsol). Of the 34 that were measured at 0.3 eV or more, it gave 33 the right sign and 1 almost no shift, but it gave the smaller shift of Si–H in silicon the wrong sign. All are lines of O, C, Si, Ge or As, so no metal's line was checked, and none was measured at a lone defect in a bulk crystal. They are of the same bond at a surface, at an interface or in a film, where its strain, screening and charge differ. Our shift was too large in 13 of the 14 where our defect was charged (mostly O–H), and too small in 15 of the 22 where it was neutral. On 6 shifts between two forms of a guest, mostly in heavily doped or implanted samples, r²SCAN's mean miss was 2.55 eV (89%), with every sign right. Most of that miss is from two shifts in SiO₂ between forms of opposite charge, which it made about 2.5 times too large.", "known_error": "In our tests in r²SCAN, a cell about twice as large moved 35 shifts at 16 charged defects by a mean 0.02 eV (1.5% of their mean size) and at most 0.08, and 12 shifts at 6 neutral ones by a mean 0.04 eV (6%) and at most 0.15, at a deep defect in silicon. A cutoff of 600 eV with harder PAW files for the light elements moved 20 shifts by a mean 0.01 eV (0.7%). Like atoms' core levels in the perfect cells differ by up to 0.04 eV, and mostly by under 0.01, so a shift of under 0.1 eV means little. Searching 61 defects again, with three times the random moves, found a lower state at 7 of their 183 stable charges (4%).", "notes": ["In our tests on a few gas molecules, the frozen core of this PAW file for Al put two Al 2p shifts a mean 0.15 eV (12%) off all-electron ΔSCF's in PySCF."], "lines": [{"line": "Al 2p", "atom": "Al1", "which": "the defect's own Al", "neighbours_in_r²SCAN": "5 O at 1.82 to 1.95 Å", "Bader_charge_in_r²SCAN_e": 2.49, "against": "the line of Al_Sc(0) in the same crystal", "shift_eV": {"r²SCAN": 0.42, "HSE06": 0.48, "PBEsol": 0.44}, "agreement_between_methods": "The three methods agree on the sign. They span 0.06 eV, or 13% of their mean size.", "parts_in_r²SCAN_eV": {"initial_state": 0.38, "screening": 0.04}, "alignment_and_images_included_in_r²SCAN_eV": 0.37, "reference_sites_in_r²SCAN": [{"neighbours": "6 O at 1.97 Å", "Bader_charge_e": 2.52}]}, {"line": "O 1s", "atom": "O5", "which": "the O whose bonds the defect changes most, or one of several such, which is on or near a site of its own, 1.9 Å from the nearest part of the defect", "neighbours_in_r²SCAN": "1 Al at 1.92 Å and 3 Sc at 2.07 to 2.27 Å", "Bader_charge_in_r²SCAN_e": -1.5, "against": "the line of O in the perfect crystal", "shift_eV": {"r²SCAN": 0.73, "HSE06": 0.77, "PBEsol": 0.68}, "agreement_between_methods": "The three methods agree on the sign. They span 0.09 eV, or 12% of their mean size.", "parts_in_r²SCAN_eV": {"initial_state": 0.63, "screening": 0.1}, "alignment_and_images_included_in_r²SCAN_eV": 0.35, "reference_sites_in_r²SCAN": [{"neighbours": "4 Sc at 2.08 to 2.16 Å", "Bader_charge_e": -1.38}]}, {"line": "Sc 2p", "atom": "Sc9", "which": "the Sc whose bonds the defect changes most, or one of several such, which is on or near a site of its own, 2.3 Å from the nearest part of the defect", "neighbours_in_r²SCAN": "5 O at 1.97 to 2.10 Å", "Bader_charge_in_r²SCAN_e": 2.03, "against": "the line of Sc on the same kind of site in the perfect crystal", "shift_eV": {"r²SCAN": 0.4, "HSE06": 0.44, "PBEsol": 0.38}, "shift_from_the_mean_line_of_all_its_sites_eV": {"r²SCAN": 0.47, "HSE06": 0.53, "PBEsol": 0.45}, "agreement_between_methods": "The three methods agree on the sign. They span 0.06 eV, or 15% of their mean size.", "parts_in_r²SCAN_eV": {"initial_state": 0.44, "screening": -0.04}, "alignment_and_images_included_in_r²SCAN_eV": 0.34, "reference_sites_in_r²SCAN": [{"is_this_atom's": true, "share": 0.25, "neighbours": "6 O at 2.12 Å", "Bader_charge_e": 2.08, "shift_from_the_mean_eV": 0.07}, {"share": 0.75, "neighbours": "6 O at 2.08 to 2.16 Å", "Bader_charge_e": 2.07, "shift_from_the_mean_eV": -0.02}]}], "structure_in_r²SCAN": {"shape": "One Al lies 0.33 Å from a 6-fold site of Sc, with 5 O at 1.82 to 1.95 Å. A 4-fold site of O is empty, 2.45 Å from the Al. The site of Sc that holds Al is of kind 2 of 2, which has 6 O at 2.08 to 2.16 Å in the perfect crystal.", "largest_force_eV_per_Å": 0.03, "triplet_above_the_closed_shell_at_this_structure_and_k_point_eV": 4.05, "nearest_and_most_shifted_atoms": {"columns": "atom, x, y and z (Å from the defect's middle), Bader charge (e), and initial-state shift (eV; Al 2p, O 1s and Sc 2p) from its own site in the perfect crystal, or for one of the defect's own atoms from its reference", "rows": ["Al1 0.413 0.745 0.879 +2.49 +0.38", "O2 -0.312 1.836 2.149 -1.49 +0.47", "O3 1.771 -0.275 1.683 -1.48 +0.36", "O4 1.735 1.430 -0.284 -1.48 +0.45", "O5 -0.727 -0.674 1.502 -1.50 +0.63", "O6 -0.780 1.590 -0.409 -1.49 +0.62", "Sc7 0.762 -2.417 -1.914 +2.01 +0.37", "Sc8 -1.914 -1.955 0.393 +2.03 +0.36", "Sc9 -1.967 0.662 -1.868 +2.03 +0.44", "O10 -0.500 -3.209 -0.425 -1.40 +0.69", "O11 1.585 -0.747 -2.645 -1.40 +0.76", "O12 -3.037 -0.416 -0.438 -1.39 +0.57", "Sc13 -1.808 0.565 3.074 +2.09 +0.60", "Sc14 -1.787 2.978 0.990 +2.08 +0.61", "Sc15 0.668 -1.527 3.052 +2.08 +0.49", "O16 -0.853 -2.980 -3.112 -1.38 +0.43", "O17 -2.748 -2.955 1.851 -1.36 +0.68", "O18 1.849 -3.470 -3.226 -1.35 +0.66", "O19 -3.242 1.852 -2.779 -1.35 +0.70"]}, "references": {"Al_Sc(0)": "One Al lies on a 6-fold site of Sc, with 6 O at 1.97 Å. The site of Sc that holds Al is of kind 1 of 2, which has 6 O at 2.12 Å in the perfect crystal."}, "primitive_cell_Å": ["4.9169 4.9169 4.9169", "4.9169 -4.9169 -4.9169", "-4.9169 4.9169 -4.9169"], "supercell_matrix": [[1, 2, 1], [-2, -1, -1], [-1, 0, 1]], "nearest_image_Å": 13.9}, "run_times": ["r²SCAN relaxation in VASP, with core levels and a triplet's single point, 2 runs (159 to 160 atoms): 793 to 1,339 s each on 16 vCPUs (AMD EPYC).", "r²SCAN relaxation of the perfect cell in VASP, with core levels (160 atoms): 527 s on 16 vCPUs (AMD EPYC).", "r²SCAN single point in VASP, and its Bader charges in critic2, 3 runs (159 to 160 atoms): 238 to 427 s each on 16 vCPUs (AMD EPYC).", "r²SCAN single points without a core hole and with each, in VASP, from a semilocal warm-up, 4 runs (159 to 160 atoms): 602 to 2,860 s each on 16 vCPUs (AMD EPYC).", "HSE06 single point without a core hole, in VASP, from a semilocal warm-up, 3 runs (159 to 160 atoms): 1,832 to 2,094 s each on 16 vCPUs (AMD EPYC, Intel Xeon).", "HSE06 single point with a core hole, in VASP, from a semilocal warm-up, 7 runs (159 to 160 atoms): 1,684 to 2,953 s each on 16 vCPUs (AMD EPYC, Intel Xeon).", "PBEsol single points without a core hole and with each, in VASP, from a semilocal warm-up, 4 runs (159 to 160 atoms): 377 to 1,525 s each on 16 vCPUs (AMD EPYC).", "PBEsol single point without a core hole, in VASP, from a semilocal warm-up (160 atoms): 157 s on 16 vCPUs (AMD EPYC)."]}